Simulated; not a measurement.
{"formula": "TiMn6Sn6", "space_group": "P6/mmm", "property": "magnetic ground state among collinear orders", "method": {"name": "r²SCAN", "program": "dft", "known_error": "On metals of V to Ni other than oxides and halides in our tests, it told rightly whether a magnet has a net moment or is an antiferromagnet in 82 of 96, made strong magnets' net moments 14% too large on average, and gave moments to 13 of 22 that have no magnetic order. Its competing phases and elements may have used any of our builds. Put on one zero, their energies agreed within 0.13 meV per atom in nine of ten, but about one magnetic run in fifty ended in another state."}, "notes": ["The moments are spins alone, and a site's is that within a sphere whose radius is about 0.4 of its atom's shortest bond.", "A label such as Sn2 counts that element's sites, in the structure's order.", "The values with spin–orbit coupling rest on a further run, with no atom moved and the spins started along c. All the others leave it out.", "r²SCAN puts grey tin, the reference for Sn, about 0.1 eV per atom too far below white tin, the metal (against the real difference in Mehl et al., arXiv:2010.07168). So a metal's formation energy can be about 0.1 eV too high for each Sn atom, as our fit to measured intermetallics also finds, with a wide scatter. That changes its energy above the hull only where elemental Sn is a competing phase.", "Plain r²SCAN's moments in the antiferromagnetic metals that we tested were about right where the measured ones are large, but 1 to 2 μB too high where those are about 2 μB or less. Plain r²SCAN also gives moments, small or large, to many metals that have no magnetic order.", "r²SCAN's large moments on Mn made several metals' volumes over 5% too large in our tests."], "caution": "Some of these results are doubtful; see the notes after them.", "structure": {"cell": {"a": 5.522, "c": 9.112}, "sites": [["Ti", "1a", 0, 0, 0], ["Mn", "6i", 0.5, 0, 0.2456], ["Sn", "2c", "1/3", "2/3", 0], ["Sn", "2d", "1/3", "2/3", 0.5], ["Sn", "2e", 0, 0, 0.3201]], "relaxed_in": "r²SCAN", "starting_structure": "a guess, made by putting other elements into another crystal's structure, and relaxing or resizing it with learned potentials"}, "values": {"magnetic_order": "antiferromagnetic", "kind_of_order_is_decided_in_this_method": false, "net_moment_μB_per_formula_unit": 0.0, "site_moments_μB": {"Mn": [3.56, -3.56], "Sn2": [0.11, -0.11], "Sn3": [0.14, -0.14]}, "with_spin_orbit": {"sizes_of_spin_moments_μB": {"Mn": 3.53}}, "without_it_on_the_same_k_points": {"sizes_of_spin_moments_μB": {"Mn": 3.53}}, "list_of_orders": [{"order": "the ground state's order (spins opposed in none of the Mn–Mn pairs at 2.75 Å, all at 4.51 Å and none at 4.62 Å)", "energy_meV_per_magnetic_atom": -2.0}, {"order": "Mn opposed to Ti (spins opposed in none of the Mn–Mn pairs at 2.75 Å, all of the Mn–Ti pairs at 3.56 Å, none of the Mn–Mn pairs at 4.51 Å and none at 4.62 Å) (1.4 μB on Ti)", "energy_meV_per_magnetic_atom": 0}, {"order": "spins opposed in none of the Mn–Mn pairs at 2.75 Å, none of the Mn–Ti pairs at 3.56 Å, none of the Mn–Mn pairs at 4.51 Å and all at 4.62 Å (0.5 μB on Ti)", "energy_meV_per_magnetic_atom": 30}]}, "ground_state": {"method": "r²SCAN", "program": "dft", "energy_above_hull_meV_per_atom": 44}, "notes_on_the_results": {"notes": ["By their coarse meshes of k-points, the list's energies can be several meV off.", "The magnetic order is undecided, since the lowest states are too close to rank with confidence. One of them has a net moment of 18.1 μB per formula unit, and the values are for another. Spins are parallel out to 2.76 Å, and opposed in all of the Mn–Mn pairs at 4.48 Å and in none at 4.64 Å. The spins form (001) layers 4.5 to 4.6 Å apart, two up and two down.", "This is the lowest state found from 17 collinear starts. The list's distances and energies, per Mn, are from rougher runs with fewer k-points, on the structure relaxed from parallel spins. With the two compared states relaxed and with the full k-points, this state lies 3.1 meV per Mn below the state that parallel spins led to. Some spins of a parallel start turned over by themselves, so there is no relaxed parallel state to compare with. The list leaves out further states, from +33 up."]}}